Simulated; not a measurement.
{"formula": "AgSnGe2Te4", "space_group": "P2/m", "property": "relaxed structure and formation energy", "method": {"name": "r²SCAN+rVV10", "program": "dft"}, "notes": ["A learned potential took the relaxation's first steps, and DFT finished it. No distortion of lower symmetry was looked for, except any that an order of spins or orbitals brings, so the crystal may be unstable against one.", "The values with spin–orbit coupling rest on a further run, with no atom moved. All the others leave it out.", "The hull is built from a list of measured and predicted phases of these elements, in the same method. Most of those were relaxed by a learned potential and then loosely by DFT, which in a few left the potential's cell as it was.", "In our tests the cohesive energies of 22 transition metals missed by 0.4 eV per atom on average, and a compound carries its elements' errors in proportion.", "The states at the Fermi level are averaged over about 0.1 eV.", "A label such as Ge1 counts that element's sites, in the structure's order.", "The formation energy is relative to fcc Ag, grey Sn, diamond Ge and trigonal Te.", "Our list of phases has no other structure of this formula, so none was compared."], "structure": {"cell": {"a": 7.318, "b": 4.236, "c": 7.32, "beta": 109.58}, "sites": [["Ag", "1a", 0, 0, 0], ["Sn", "1e", 0.5, 0.5, 0], ["Ge", "1f", 0, 0.5, 0.5], ["Ge", "1g", 0.5, 0, 0.5], ["Te", "2m", 0.24, 0, 0.739], ["Te", "2n", 0.2457, 0.5, 0.2554]], "relaxed_in": "r²SCAN+rVV10", "before_relaxation": {"source": "a calculated one from the Alexandria database", "space_group": "P2/m", "cell": {"a": 7.414, "b": 4.255, "c": 7.429, "beta": 109.4}, "sites": [["Ag", "1a", 0, 0, 0], ["Sn", "1e", 0.5, 0.5, 0], ["Ge", "1f", 0, 0.5, 0.5], ["Ge", "1g", 0.5, 0, 0.5], ["Te", "2m", 0.2401, 0, 0.7385], ["Te", "2n", 0.2457, 0.5, 0.2565]]}}, "values": {"formation_energy_eV_per_atom": -0.09, "energy_above_hull_meV_per_atom": 48, "cohesive_energy_eV_per_atom": 3.19, "band_gap_eV": 0.0, "states_at_fermi_level_per_eV_per_atom": 0.43, "unenhanced_sommerfeld_coefficient_mJ_per_K2_per_mol_of_atoms": 1.0, "density_g_per_cm3": 6.85, "volume_Å3_per_atom": 26.73, "magnetic_order": "none", "formation_energy_with_spin_orbit_eV_per_atom": -0.084, "band_gap_with_spin_orbit_eV": 0.0, "states_at_fermi_level_with_spin_orbit_per_eV_per_atom": 0.43, "dimensions_of_bonding": 3, "is_polar": false, "nearest_neighbours_Å": {"Ge–Te": 2.93, "Ag–Te": 2.99, "Sn–Te": 3.05}, "neighbours": {"Ag": "6 Te (4 at 2.99 and 2 at 3.00 Å) [AgTe₆ octahedron]", "Sn": "6 Te at 3.05 Å [SnTe₆ octahedron]", "Ge1": "6 Te at 2.93 Å [GeTe₆ octahedron]", "Ge2": "6 Te at 2.99 Å [GeTe₆ octahedron]", "Te1": "3 Ge (2 at 2.93 and 1 at 2.99 Å), 1 Ag at 3.00 Å and 2 Sn at 3.05 Å", "Te2": "3 Ge (1 at 2.93 and 2 at 2.99 Å), 2 Ag at 2.99 Å and 1 Sn at 3.05 Å"}, "lowest_mixture_of_other_formulas": [{"formula": "GeTe", "space_group": "R-3m", "share_of_atoms": 0.5, "formation_energy_eV_per_atom": -0.069, "structure_is_from": "Alexandria"}, {"formula": "AgSnTe2", "space_group": "R-3m", "share_of_atoms": 0.5, "formation_energy_eV_per_atom": -0.208, "structure_is_by_analogy": true}], "energy_above_that_mixture_meV_per_atom": 48}, "notes_on_the_results": {"notes": ["Through its 6 Te, Ag shares edges with 2 Ag, 4 Sn and 6 Ge, and corners with 6 Ge. Through its 6 Te, Sn shares edges with 4 Ag, 2 Sn and 6 Ge, and corners with 6 Ge. Through its 6 Te, Ge1 shares edges with 4 Ag, 2 Sn and 6 Ge, and corners with 6 Sn. Through its 6 Te, Ge2 shares edges with 2 Ag, 4 Sn and 6 Ge, and corners with 6 Ag.", "No lower state came from starting with parallel spins."], "on_the_method": {"known_error": "On compounds with a large volume per atom in our tests, it missed measured formation enthalpies by 0.06 eV per atom and volumes by 1.7% on average. Its competing phases and elements may have used any of our builds. Put on one zero, their energies agreed within 0.13 meV per atom in nine of ten, but about one magnetic run in fifty ended in another state."}}, "run_times": {"relaxation_and_ground_state": ["The learned potential PET-MAD, first guess at the structure, which DFT may not use (8 atoms): 12 s on 4 vCPUs (AMD EPYC).", "r²SCAN+rVV10 single point, 2 runs (8 atoms): 17 s (144 k-points, light settings) and 20 s (48 k-points, spin-polarised) on 4 vCPUs (Intel Xeon).", "r²SCAN+rVV10 single point, 3 runs (8 atoms): from 5 s to 8 s (both of those: 144 k-points, spin-polarised, light settings) on 16 vCPUs (AMD EPYC), summing to 18 s.", "r²SCAN+rVV10 relaxation, 2 runs (8 atoms): 6 s (168 k-points, 5 steps) and 12 s (384 k-points, 4 steps) on 16 vCPUs (AMD EPYC).", "r²SCAN+rVV10 single point with band energies (8 atoms, 224 k-points, bands at 299 k-points): 19 s on 16 vCPUs (Intel Xeon).", "r²SCAN+rVV10 single point with density of states (8 atoms, 96 k-points, 768-point k-mesh for the density of states): 11 s on 16 vCPUs (AMD EPYC).", "r²SCAN+rVV10+SOC single point with density of states (8 atoms, 96 k-points, 768-point k-mesh for the density of states): 61 s on 16 vCPUs (Intel Xeon).", "Together these used 37 vCPU-minutes."]}}